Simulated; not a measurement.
{"formula": "WMoTe2S2", "space_group": "P-6m2", "property": "phonon spectrum", "method": {"name": "harmonic phonons by finite displacements in r²SCAN+rVV10", "program": "The DFT code for the forces and phonopy 4.13 for the interpolation, with our own scripts for the force constants and sums", "known_error": "In our tests on crystals that r²SCAN makes metals without moments, the entropy at 298 K was typically 2% from the measured one and at worst 13% too low (13 crystals), the highest optical frequency at Γ, without any longitudinal shift, typically 4% and at worst 14% (14), and the zone's boundary wasn't tested."}, "notes": ["The force constants are from frozen waves at 4 distinct wavevectors, on a superlattice that is at least 6 Å across. The softest waves were calculated again with more k-points.", "The electrons are smeared by 0.15 eV, which weakens any anomaly that comes from the Fermi surface.", "The sums over the modes are given whether or not the crystal survives to each temperature, and leave out anharmonicity, thermal expansion and the electrons' part.", "The k-points can move a metal's low modes far: in our tests a denser mesh raised one by half in one metal, and made a large imaginary one real in another.", "An instability that the Fermi surface causes between the calculated wavevectors could be missed, as could a weak one to a uniform strain.", "The Debye temperature is that of a Debye spectrum with the same mean frequency, and can lie far from the usual one, which rests on the sound waves.", "The dispersion's lines are in the reciprocal axes of the conventional cell, and run from Γ up to the wave that doubles the primitive cell. A point with * is interpolated, which is least sure for the lowest branches, and can make a real mode imaginary. On a superlattice under 10 Å across, a low mode with * can be off by half or more, as one was in our test of HfVGe.", "The values leave out spin–orbit coupling."], "caution": "Some of these results are doubtful; see the notes after them.", "values": {"has_imaginary_modes": false, "highest_frequency_cm-1": 408, "optical_frequencies_at_gamma_cm-1": [24, 24, 40, 120, 120, 176, 240, 240, 277, 277, 296, 327, 327, 407, 408], "frequencies_at_zone_boundary_cm-1": {"A": [16, 16, 18, 18, 26, 31, 120, 120, 176, 240, 240, 277, 277, 296, 327, 327, 406, 408], "M": [90, 96, 120, 126, 131, 140, 156, 166, 186, 244, 255, 274, 294, 307, 316, 335, 340, 392], "L": [90, 96, 120, 128, 130, 140, 156, 166, 186, 244, 255, 274, 294, 307, 316, 335, 340, 392]}, "dispersion_cm-1": {"(ζ, 0, 0)": {"ζ = 0": [0, 0, 0, 24, 24, 40, 120, 120, 176, 240, 240, 277, 277, 296, 327, 327, 407, 408], "ζ = 1/8*": [36, 40, 47, 52, 55, 65, 123, 132, 170, 241, 245, 279, 284, 292, 324, 328, 398, 405], "ζ = 1/4*": [64, 80, 82, 82, 92, 115, 130, 153, 164, 242, 252, 284, 285, 301, 318, 332, 373, 400], "ζ = 3/8*": [84, 99, 109, 111, 116, 137, 146, 165, 176, 244, 255, 276, 291, 311, 315, 338, 345, 395], "ζ = 1/2": [90, 96, 120, 126, 131, 140, 156, 166, 186, 244, 255, 274, 294, 307, 316, 335, 340, 392]}, "(ζ, ζ, 0)": {"ζ = 0": [0, 0, 0, 24, 24, 40, 120, 120, 176, 240, 240, 277, 277, 296, 327, 327, 407, 408], "ζ = 1/6*": [79, 89, 92, 94, 99, 124, 138, 156, 164, 243, 254, 281, 290, 304, 317, 332, 363, 398], "ζ = 1/4*": [92, 114, 118, 125, 139, 151, 154, 161, 172, 244, 256, 273, 301, 311, 312, 332, 334, 392], "ζ = 1/3*": [88, 131, 133, 135, 154, 157, 157, 165, 170, 245, 257, 271, 306, 308, 314, 326, 328, 389], "ζ = 1/2": [90, 96, 120, 126, 131, 140, 156, 166, 186, 244, 255, 274, 294, 307, 316, 335, 340, 392]}, "(0, 0, ζ)": {"ζ = 0": [0, 0, 0, 24, 24, 40, 120, 120, 176, 240, 240, 277, 277, 296, 327, 327, 407, 408], "ζ = 1/8*": [5, 5, 8, 24, 24, 40, 120, 120, 176, 240, 240, 277, 277, 296, 327, 327, 407, 408], "ζ = 1/4*": [9, 9, 15, 22, 22, 37, 120, 120, 176, 240, 240, 277, 277, 296, 327, 327, 407, 408], "ζ = 3/8*": [13, 13, 20, 20, 22, 34, 120, 120, 176, 240, 240, 277, 277, 296, 327, 327, 407, 408], "ζ = 1/2": [16, 16, 18, 18, 26, 31, 120, 120, 176, 240, 240, 277, 277, 296, 327, 327, 406, 408]}}, "density_of_states": {"bin_width_cm-1": 25, "percent_of_modes": [0, 2, 4, 10, 9, 11, 12, 2, 0, 6, 7, 9, 11, 9, 1, 5, 1]}, "mean_frequency_cm-1": 214, "mean_frequency_by_element_cm-1": {"W": 155, "Mo": 216, "Te": 145, "S": 312}, "debye_temperature_of_the_mean_frequency_K": 411, "widest_gap_cm-1": 54, "branch_groups": [{"branches": 9, "range_cm-1": [0, 186], "kinetic_energy_percent": {"Te": 58, "W": 28}}, {"branches": 2, "range_cm-1": [240, 257], "kinetic_energy_percent": {"Mo": 72, "Te": 28}}, {"branches": 7, "range_cm-1": [271, 408], "kinetic_energy_percent": {"S": 78, "Mo": 11}}], "zero_point_energy_meV_per_atom": 39.8, "vibrational_free_energy_meV_per_atom": {"50 K": 39, "100 K": 36, "200 K": 21, "298 K": -4, "600 K": -123, "1000 K": -340}, "vibrational_entropy_J_per_K_mol_atoms": {"50 K": 2.7, "100 K": 8.9, "200 K": 20.4, "298 K": 29.0, "600 K": 45.5, "1000 K": 58.0}, "isochoric_heat_capacity_J_per_K_mol_atoms": {"50 K": 5.5, "100 K": 12.8, "200 K": 20.1, "298 K": 22.5, "600 K": 24.3, "1000 K": 24.7}, "isochoric_specific_heat_at_298_K_J_per_g_K": 0.225, "mean_on_site_force_constant_N_per_m": {"W": 349, "Mo": 295, "Te": 182, "S": 194}, "rms_displacement_along_one_axis_at_298_K_Å": {"W": 0.066, "Mo": 0.07, "Te": 0.074, "S": 0.076}, "rms_displacement_along_one_axis_at_0_K_Å": {"W": 0.028, "Mo": 0.033, "Te": 0.033, "S": 0.045}, "rms_displacement_by_axis_at_298_K_Å": {"W": {"c": 0.069, "perpendicular to c": 0.065}, "Mo": {"c": 0.063, "perpendicular to c": 0.074}, "Te": {"c": 0.074, "perpendicular to c": 0.075}, "S": {"c": 0.073, "perpendicular to c": 0.077}}}, "structure": {"cell": {"a": 3.334, "c": 13.416}, "sites": [["W", "1a", 0, 0, 0], ["Mo", "1d", "1/3", "2/3", 0.5], ["Te", "2g", 0, 0, 0.3601], ["S", "2h", "1/3", "2/3", 0.1126]], "relaxed_in": "r²SCAN+rVV10", "starting_structure": "a calculated one from the Alexandria database"}, "ground_state": {"method": "r²SCAN+rVV10", "program": "dft", "energy_above_hull_meV_per_atom": 90, "magnetic_order": "none"}, "notes_on_the_results": {"notes": ["The zone's boundary is listed only where a wave doubles the cell. The softest mode there has 73% of its kinetic energy on Te and 27% on Mo, and moves the atoms mostly perpendicular to c.", "The displacements are rough, since they rest on long waves that slide layers, chains or molecules past one another.", "It's calculated as a metal, without LO–TO splitting, so if the real crystal has a gap, the top of each band of modes may be too low.", "The remaining notes are on the crystal's structure and ground state.", "The ground state's bands, in r²SCAN+rVV10, touch or overlap only slightly, and that functional can close a real gap."]}, "run_times": {"this_property": ["r²SCAN+rVV10 single point (6 atoms, 1,024 k-points): 49 s on 4 vCPUs (Intel Xeon).", "r²SCAN+rVV10 single point, 27 runs: from 17 s (6 atoms, 1,024 k-points) to 3.4 min (12 atoms, 1,296 k-points) on 16 vCPUs, summing to 32 min.", "phonopy, phonon spectrum and thermal properties from given force constants (6 atoms): 2 s on 4 vCPUs (AMD EPYC).", "phonopy, phonon density of states from given force constants (6 atoms): 2 s on 4 vCPUs (AMD EPYC).", "phonopy, phonon dispersion from given force constants (6 atoms): 1 s on 4 vCPUs (AMD EPYC).", "Together these used 8.7 vCPU-hours."]}}